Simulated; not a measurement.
{"formula": "Sc5RuPt4", "space_group": "P4/mmm", "property": "Mössbauer parameters", "of": {"nucleus": "99Ru"}, "method": {"name": "r²SCAN", "program": "dft", "known_error": "In our tests its isomer shifts missed 11 measured ones by 0.06 mm/s on average, of a range of 1.9."}, "notes": ["The parameters are for atoms at rest. Velocities are for the γ ray of 89.4 keV. The coupling is eQVzz, for the excited level's tabulated quadrupole moment Q of +231 mb (Stone, IAEA, INDC(NDS)-0833, 2021).", "The isomer shift is against Ru metal, from the density at the nucleus by a straight line that is fitted to the measured shifts of 11 sites. Four of those are complex ions, which we calculated in salts of our own choice. We haven't compared this nucleus's calculated couplings with measured ones.", "Spin–orbit coupling is left out, which can move the gradients at and beside Pt. In our tests it moved some heavy elements' by next to nothing, and Bi's in Bi₂Se₃ by over half."], "values": {"sites": {"Ru": {"isomer_shift_mm_per_s": -0.12, "quadrupole_coupling_mm_per_s": 0.37, "Vzz_1e21_V_per_m2": 4.81, "asymmetry": 0, "Vzz_axis": "along c"}}}, "structure": {"cell": {"a": 3.268, "c": 16.282}, "sites": [["Sc", "1a", 0, 0, 0], ["Sc", "2g", 0, 0, 0.2034], ["Sc", "2g", 0, 0, 0.4058], ["Ru", "1d", 0.5, 0.5, 0.5], ["Pt", "2h", 0.5, 0.5, 0.1026], ["Pt", "2h", 0.5, 0.5, 0.303]], "relaxed_in": "r²SCAN", "starting_structure": "a calculated one from the Alexandria database"}, "ground_state": {"method": "r²SCAN", "program": "dft", "energy_above_hull_meV_per_atom": 15, "magnetic_order": "none"}, "notes_on_the_results": {"notes": ["By Löwdin's projections, Ru's d orbitals hold 7.58 electrons, and dxy + dx²−y² − (dxz + dyz)/2 − dz² is −0.04, with z along the axis of Vzz. These counts move charge from anions to cations, so they compare only between sites with like neighbours, and to about 0.03 electron. A positive imbalance makes Vzz more positive, but uneven p orbitals, which aren't counted, often outweigh it."]}, "run_times": {"this_property": ["r²SCAN single point with electric field gradients, 2 runs (10 atoms): 13 s (1,176 k-points) and 19 s (2,352 k-points) on 16 vCPUs (AMD EPYC).", "r²SCAN single point (10 atoms, 484 k-points): 24 s on 4 vCPUs (AMD EPYC).", "Together these used 10 vCPU-minutes."]}}